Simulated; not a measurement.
{"material": "amorphous La₀.₇Si₀.₃O₁N₀.₄₃ on GaN", "family": "amorphous insulators on GaN and silicon carbide", "design": {"channel": "GaN", "host": "La", "guest": "Si", "share": 0.3, "nitrogen": 0.3}, "what": "one cell of amorphous La₀.₇Si₀.₃O₁N₀.₄₃", "formula": "La28N18O39Si12", "method": "Quenched from the melt with the learned potential PET-MAD, which also gave the vibrations, and relaxed with its cell in r²SCAN (our DFT code). The gap with vibrations is from one snapshot, so its difference from the gap at rest is noisy. A gap is at Γ. It passes over one filled level for every 20 anions, and up to as many empty ones that are spread over fewer than ten atoms. The optical permittivity is from r²SCAN in VASP.", "check_against_measurements": {"summary": "Barriers for holes were compared with 18 photoemission values from three groups, mostly of simple oxides on GaN. A change of insulator within one group's values was 0.63 eV off, against 1.03 eV for predicting no change, but among the metal oxides alone it was hardly better than predicting no change. Barriers for electrons failed the same check (1.6 eV off, no better than no change), and oxynitrides, the interface's own dipole and the other properties are unchecked.", "properties": {"barrier for holes": {"bar": "missed, with an error in a change of 0.63 eV, where 0.5 was allowed and predicting no change gives 1.03", "least_change_taken_as_resolved": "0.65 eV"}}, "failed": {"barrier for electrons": "an error in a change of 1.63 eV, against a bar of 0.50 and 1.60 for predicting no change"}}, "known_limit": "Against 12 measured cases on GaN and SiC, ten of this method's conduction edges were within about 0.8 eV, as often high as low. MgO's was about 3 eV too low, and that of an oxide of Al and Ti 1.5 eV too high. So a change in the barrier for electrons between insulators was no better than predicting none.", "caveats": ["By our own rule, a cell is partly crystallised if its cations' strongest Bragg peak is over half a perfect crystal's. Glassy ones have 0.15 to 0.4 of it, and some lie between.", "The hybrid's gaps of these glasses can miss those of real films by about 2 eV either way. Silica's is 9.9 eV against a measured 8.9 (Afanas'ev and Stesmans, 2000), and MgO's barriers on GaN are 2.3 eV for holes and 0.1 for electrons, against a measured 1.2 and 2.8 (Supardan and colleagues, 2019)."], "quench_ps": 13.8, "partly_crystallised": false, "density_g_cm3": 5.313, "optical_permittivity_zz": 4.313, "gap_ev": {"r2scan": 2.81, "hse06": 3.61, "dielectric_dependent_pbe0": 4.211, "dielectric_dependent_pbe0_with_vibrations": 4.115}, "cations": {"La": {"anions_around": 6.25, "median_bond_angstrom": 2.495}, "Si": {"anions_around": 3.917, "median_bond_angstrom": 1.683}}, "largest_force_left_ev_angstrom": 0.029, "structure_from_learned_potential": {"lattice_angstrom": [[11.669, 0.0, 0.0], [0.0, 11.669, 0.0], [0.0, 0.0, 11.669]], "sites_fractional": [["La", 0.8611, 0.2048, 0.9213], ["O", 0.1825, 0.8981, 0.074], ["N", 0.2962, 0.8227, 0.5469], ["Si", 0.361, 0.1915, 0.9242], ["La", 0.0624, 0.177, 0.4918], ["La", 0.6504, 0.4553, 0.9218], ["Si", 0.4857, 0.5448, 0.2505], ["La", 0.9464, 0.9253, 0.3891], ["O", 0.697, 0.0855, 0.9915], ["N", 0.5102, 0.6795, 0.2998], ["N", 0.0017, 0.794, 0.8261], ["La", 0.0141, 0.6623, 0.0081], ["N", 0.2253, 0.3053, 0.413], ["Si", 0.2452, 0.21, 0.2997], ["N", 0.7534, 0.5602, 0.4607], ["La", 0.6754, 0.7669, 0.4435], ["La", 0.3647, 0.9249, 0.9702], ["O", 0.342, 0.3254, 0.9697], ["La", 0.5434, 0.0916, 0.3953], ["Si", 0.2069, 0.8, 0.1709], ["N", 0.507, 0.9045, 0.3644], ["O", 0.1595, 0.2191, 0.6601], ["Si", 0.9067, 0.8928, 0.8854], ["N", 0.7902, 0.9055, 0.7889], ["Si", 0.901, 0.4272, 0.1472], ["La", 0.3816, 0.6591, 0.4912], ["O", 0.2515, 0.9239, 0.7859], ["O", 0.0916, 0.9723, 0.5132], ["La", 0.6306, 0.496, 0.6177], ["La", 0.8137, 0.2105, 0.2608], ["La", 0.3441, 0.2619, 0.6209], ["O", 0.3813, 0.1675, 0.2982], ["Si", 0.8039, 0.9733, 0.6567], ["O", 0.1979, 0.6789, 0.1057], ["La", 0.6917, 0.6458, 0.1489], ["La", 0.1103, 0.0716, 0.7903], ["O", 0.901, 0.08, 0.6724], ["La", 0.2639, 0.949, 0.3944], ["O", 0.6275, 0.1163, 0.2008], ["N", 0.8231, 0.8713, 0.5509], ["La", 0.7508, 0.9279, 0.1215], ["O", 0.8711, 0.1282, 0.4279], ["O", 0.6141, 0.479, 0.2808], ["O", 0.4261, 0.4642, 0.5899], ["O", 0.2312, 0.2812, 0.1791], ["Si", 0.7247, 0.4515, 0.3673], ["La", 0.5706, 0.7289, 0.817], ["O", 0.7354, 0.5686, 0.7594], ["O", 0.687, 0.3288, 0.4334], ["N", 0.4665, 0.1315, 0.0159], ["O", 0.5586, 0.8399, 0.1356], ["O", 0.3105, 0.6295, 0.6941], ["La", 0.9765, 0.5159, 0.4454], ["O", 0.6325, 0.2902, 0.0591], ["La", 0.3381, 0.5713, 0.9717], ["La", 0.076, 0.062, 0.1153], ["N", 0.3843, 0.4687, 0.3202], ["N", 0.9627, 0.3578, 0.5585], ["O", 0.1162, 0.5262, 0.9121], ["O", 0.8203, 0.5042, 0.0584], ["N", 0.4806, 0.5209, 0.1077], ["O", 0.8629, 0.8178, 0.0041], ["O", 0.1965, 0.5396, 0.4443], ["O", 0.4, 0.741, 0.9267], ["O", 0.2362, 0.1253, 0.9565], ["La", 0.125, 0.3557, 0.0233], ["O", 0.0331, 0.2756, 0.8602], ["La", 0.078, 0.4166, 0.7217], ["La", 0.4014, 0.9457, 0.661], ["O", 0.1245, 0.8275, 0.2796], ["La", 0.1583, 0.7623, 0.6855], ["N", 0.9607, 0.0239, 0.9325], ["La", 0.6, 0.098, 0.8077], ["O", 0.5621, 0.688, 0.5972], ["O", 0.7163, 0.2856, 0.7813], ["O", 0.0235, 0.4964, 0.1461], ["La", 0.4349, 0.3194, 0.1521], ["O", 0.2785, 0.4148, 0.7462], ["O", 0.0185, 0.6117, 0.6233], ["Si", 0.4825, 0.8157, 0.2509], ["O", 0.7854, 0.7955, 0.2719], ["O", 0.6565, 0.6519, 0.9681], ["N", 0.4016, 0.1595, 0.7874], ["Si", 0.2673, 0.4376, 0.3887], ["N", 0.8411, 0.423, 0.2819], ["N", 0.4874, 0.5209, 0.8107], ["La", 0.8604, 0.7131, 0.6954], ["N", 0.9294, 0.2876, 0.1014], ["N", 0.1486, 0.1041, 0.3089], ["La", 0.8013, 0.2418, 0.5924], ["O", 0.6822, 0.0498, 0.6234], ["O", 0.3951, 0.088, 0.5248], ["Si", 0.3774, 0.5092, 0.7176], ["O", 0.5126, 0.9228, 0.827], ["O", 0.3414, 0.8291, 0.2137], ["Si", 0.6003, 0.1544, 0.0664], ["O", 0.8995, 0.0282, 0.209]]}, "structure_after_r2scan": {"lattice_angstrom": [[11.71, 0.11, -0.302], [0.11, 11.759, -0.236], [-0.302, -0.236, 11.596]], "sites_fractional": [["La", 0.8674, 0.1844, 0.9107], ["O", 0.2179, 0.8973, 0.0921], ["N", 0.2789, 0.8244, 0.5438], ["Si", 0.3675, 0.1968, 0.9159], ["La", 0.0657, 0.1973, 0.4689], ["La", 0.6509, 0.4313, 0.9169], ["Si", 0.483, 0.55, 0.2455], ["La", 0.9304, 0.9315, 0.3956], ["O", 0.7027, 0.0788, 0.9957], ["N", 0.5234, 0.6815, 0.2948], ["N", 0.0042, 0.7772, 0.8332], ["La", 0.0031, 0.647, 0.0089], ["N", 0.2366, 0.3137, 0.4061], ["Si", 0.252, 0.2167, 0.289], ["N", 0.7497, 0.5624, 0.4578], ["La", 0.6697, 0.7693, 0.4525], ["La", 0.3695, 0.9299, 0.9732], ["O", 0.3518, 0.3311, 0.9654], ["La", 0.5373, 0.081, 0.3934], ["Si", 0.2033, 0.7929, 0.1775], ["N", 0.4963, 0.895, 0.3861], ["O", 0.1635, 0.2328, 0.6474], ["Si", 0.9293, 0.8946, 0.8893], ["N", 0.8039, 0.9119, 0.7994], ["Si", 0.8956, 0.4163, 0.1418], ["La", 0.3748, 0.6678, 0.481], ["O", 0.2532, 0.9254, 0.7807], ["O", 0.0873, 0.0019, 0.5004], ["La", 0.6336, 0.5064, 0.6177], ["La", 0.8072, 0.2049, 0.2514], ["La", 0.3482, 0.2669, 0.6137], ["O", 0.3873, 0.1701, 0.2926], ["Si", 0.8077, 0.972, 0.6651], ["O", 0.1839, 0.6762, 0.1034], ["La", 0.7046, 0.6206, 0.174], ["La", 0.1203, 0.0836, 0.775], ["O", 0.8988, 0.0814, 0.6806], ["La", 0.2503, 0.9568, 0.3941], ["O", 0.624, 0.1105, 0.2024], ["N", 0.83, 0.8676, 0.5591], ["La", 0.7315, 0.9023, 0.1084], ["O", 0.8674, 0.1289, 0.4279], ["O", 0.5975, 0.4665, 0.2922], ["O", 0.4324, 0.4655, 0.5823], ["O", 0.2469, 0.2977, 0.1768], ["Si", 0.7203, 0.446, 0.3682], ["La", 0.5717, 0.7216, 0.8423], ["O", 0.7359, 0.5719, 0.7786], ["O", 0.6946, 0.3264, 0.4334], ["N", 0.4742, 0.135, 0.0063], ["O", 0.4999, 0.8703, 0.145], ["O", 0.3259, 0.6378, 0.6857], ["La", 0.9718, 0.5192, 0.4457], ["O", 0.6425, 0.284, 0.0707], ["La", 0.3344, 0.5639, 0.9664], ["La", 0.0526, 0.015, 0.1206], ["N", 0.3715, 0.4916, 0.3064], ["N", 0.9563, 0.3624, 0.5523], ["O", 0.1153, 0.5113, 0.9177], ["O", 0.8166, 0.4921, 0.0459], ["N", 0.4893, 0.5204, 0.1012], ["O", 0.9094, 0.8504, 0.0239], ["O", 0.1908, 0.544, 0.4381], ["O", 0.3939, 0.7361, 0.9275], ["O", 0.2443, 0.1375, 0.9419], ["La", 0.121, 0.3393, 0.0249], ["O", 0.0257, 0.2739, 0.8478], ["La", 0.0811, 0.4161, 0.7219], ["La", 0.4008, 0.9405, 0.6552], ["O", 0.1021, 0.8409, 0.2609], ["La", 0.1662, 0.7578, 0.696], ["N", 0.9936, 0.025, 0.9183], ["La", 0.5985, 0.0908, 0.8071], ["O", 0.5653, 0.6941, 0.604], ["O", 0.7093, 0.2806, 0.787], ["O", 0.016, 0.4863, 0.1498], ["La", 0.4452, 0.321, 0.1539], ["O", 0.2842, 0.4303, 0.7384], ["O", 0.0172, 0.6118, 0.6256], ["Si", 0.4667, 0.8134, 0.2629], ["O", 0.77, 0.7912, 0.2739], ["O", 0.6864, 0.7218, 0.0163], ["N", 0.4071, 0.1632, 0.7783], ["Si", 0.2649, 0.4463, 0.3762], ["N", 0.8274, 0.4266, 0.2716], ["N", 0.4962, 0.5205, 0.8094], ["La", 0.8603, 0.711, 0.7017], ["N", 0.9243, 0.2771, 0.097], ["N", 0.152, 0.1169, 0.2888], ["La", 0.8049, 0.2383, 0.5914], ["O", 0.683, 0.0429, 0.6259], ["O", 0.3884, 0.0866, 0.5208], ["Si", 0.3864, 0.5148, 0.709], ["O", 0.5166, 0.914, 0.8277], ["O", 0.3218, 0.7896, 0.2635], ["Si", 0.6057, 0.1499, 0.0672], ["O", 0.877, 0.0174, 0.2116]]}, "run_times": ["r²SCAN and HSE06 on the channel's crystal in our DFT code (4 atoms): 11 s on 16 vCPUs (Intel Xeon).", "melt, quench and vibrations of the glass with PET-MAD, 6 runs (97 atoms): 1,858 to 2,041 s each on 4 vCPUs (AMD EPYC).", "r²SCAN relaxation of the glass in our DFT code, 6 runs (97 atoms): 302 to 927 s each on 16 vCPUs (Intel Xeon).", "levels of the glass in our DFT code, once with HSE06 and twice with dielectric-dependent PBE0, 6 runs (97 atoms): 361 to 512 s each on 16 vCPUs (Intel Xeon).", "melt and quench of the insulator on the channel with PET-MAD, 10 runs (283 atoms): 1,113 to 5,206 s each on 16 vCPUs (AMD EPYC).", "r²SCAN relaxation of the stack in our DFT code, 10 runs (373 atoms): 660 to 1,631 s each on 16 vCPUs (Intel Xeon)."]}